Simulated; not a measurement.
{"formula": "K2CePaSe4", "space_group": "P2/m", "property": "relaxed structure and formation energy", "method": {"name": "r²SCAN+rVV10", "program": "dft", "known_error": "On compounds of Pa to Cm in our tests, with or without rVV10, it missed over 50 measured formation enthalpies by 0.07 to 0.08 eV per atom and 147 volumes by 2.2% on average. Its competing phases and elements may have used any of our builds. Put on one zero, their energies agreed within 0.13 meV per atom in nine of ten, but about one magnetic run in fifty ended in another state."}, "notes": ["A learned potential took the relaxation's first steps, and DFT finished it. No distortion of lower symmetry was looked for, except any that an order of spins or orbitals brings, so the crystal may be unstable against one.", "The values with spin–orbit coupling rest on a further run, with no atom moved and the spins started along c. All the others leave it out. With Pa to Cm we haven't tested the coupling's effect on the formation energy against measurement, and it can differ much between functionals and between programs.", "The hull is built from a list of measured and predicted phases of these elements, in the same method. Most of those were relaxed by a learned potential and then loosely by DFT, which in a few left the potential's cell as it was.", "In our tests the cohesive energies of Th to Cm missed by up to 1 eV per atom.", "The states at the Fermi level are averaged over about 0.1 eV.", "A label such as K1 counts that element's sites, in the structure's order.", "The formation energy is relative to bcc K, fcc Ce, tetragonal Pa and trigonal Se.", "Our list of phases has no other structure of this formula, so none was compared.", "Few compounds of Pa have been made, so a missing competing phase is likelier than usual.", "r²SCAN leaves the 4f electron of trivalent Ce at the Fermi level, which can make an insulator a metal. A partly filled 4f shell has several states in r²SCAN, and a calculation can end in one that is up to 0.1 eV per atom above the lowest.", "A partly filled 5f shell has several states in r²SCAN, and a calculation can end in one that is up to 0.1 eV per atom above the lowest, with another gap and another ranking of the magnetic orders.", "The moments on protactinium are the spins alone, without the orbital moment, which opposes the spin and is usually as large or larger. The real moments on protactinium, and their order, may be quite different, or they may vanish.", "Protactinium has no stable isotope, so this crystal is radioactive.", "r²SCAN puts the filled 5f levels of protactinium too high and the empty ones too low, which can close a gap, and then makes its magnetic order unreliable.", "r²SCAN+rVV10 can give a metal moments that are too large, or that the real one lacks, and can choose the wrong order.", "The moment on Ce is the spin alone, without the orbital moment, which opposes the spin and is usually larger."], "caution": "Some of these results are doubtful; see the notes after them.", "values": {"formation_energy_eV_per_atom": -1.78, "energy_above_hull_meV_per_atom": 27, "cohesive_energy_eV_per_atom": 4.76, "band_gap_eV": 0.0, "states_at_fermi_level_per_eV_per_atom": 0.36, "unenhanced_sommerfeld_coefficient_mJ_per_K2_per_mol_of_atoms": 0.86, "density_g_per_cm3": 5.23, "volume_Å3_per_atom": 30.38, "magnetic_order": "ferromagnetic", "kind_of_order_is_decided_in_this_method": false, "net_moment_μB_per_formula_unit": 3.0, "formation_energy_with_spin_orbit_eV_per_atom": -1.767, "band_gap_with_spin_orbit_eV": 0.0, "states_at_fermi_level_with_spin_orbit_per_eV_per_atom": 0.44, "dimensions_of_bonding": 3, "is_polar": false, "nearest_neighbours_Å": {"Pa–Se": 2.94, "Ce–Se": 2.99, "K–Se": 3.27}, "neighbours": {"K1": "6 Se (4 at 3.31 and 2 at 3.33 Å) [KSe₆ octahedron, angles 81 to 99°]", "K2": "6 Se at 3.27 Å [KSe₆ octahedron, angles 81 to 99°]", "Ce": "6 Se (4 at 2.99 and 2 at 3.01 Å) [CeSe₆ octahedron, angles 86 to 94°]", "Pa": "6 Se (2 at 2.94 and 4 at 2.95 Å) [PaSe₆ octahedron, angles 87 to 93°]", "Se1": "1 Pa at 2.94 Å, 2 Ce at 2.99 Å and 3 K (2 at 3.27 and 1 at 3.33 Å)", "Se2": "2 Pa at 2.95 Å, 1 Ce at 3.01 Å and 3 K (1 at 3.27 and 2 at 3.31 Å)"}, "lowest_mixture_of_other_formulas": [{"formula": "KCeSe2", "space_group": "R-3m", "share_of_atoms": 0.5, "formation_energy_eV_per_atom": -2.028, "structure_is_by_analogy": true}, {"formula": "K2PaSe3", "space_group": "C2/m", "share_of_atoms": 0.375, "formation_energy_eV_per_atom": -1.662, "structure_is_from": "Alexandria"}, {"formula": "PaSe", "space_group": "C2/m", "share_of_atoms": 0.125, "formation_energy_eV_per_atom": -1.358, "structure_is_by_analogy": true}], "energy_above_that_mixture_meV_per_atom": 27}, "structure": {"cell": {"a": 7.476, "b": 4.283, "c": 7.983, "beta": 108.07}, "sites": [["K", "1a", 0, 0, 0], ["K", "1e", 0.5, 0.5, 0], ["Ce", "1f", 0, 0.5, 0.5], ["Pa", "1g", 0.5, 0, 0.5], ["Se", "2m", 0.2453, 0, 0.716], ["Se", "2n", 0.268, 0.5, 0.2858]], "relaxed_in": "r²SCAN+rVV10", "before_relaxation": {"source": "a calculated one from the Alexandria database", "space_group": "P2/m", "cell": {"a": 7.422, "b": 4.255, "c": 8.16, "beta": 107.4}, "sites": [["K", "1a", 0, 0, 0], ["K", "1e", 0.5, 0.5, 0], ["Ce", "1f", 0, 0.5, 0.5], ["Pa", "1g", 0.5, 0, 0.5], ["Se", "2m", 0.2462, 0, 0.712], ["Se", "2n", 0.2707, 0.5, 0.29]]}}, "notes_on_the_results": {"notes": ["Through its 6 Se, Ce shares edges with 2 Ce and 4 Pa. Through its 6 Se, Pa shares edges with 4 Ce and 2 Pa. That count leaves out K.", "The magnetic order is undecided, since the lowest states are too close to rank with confidence."]}, "run_times": {"relaxation_and_ground_state": ["The learned potential PET-MAD, first guess at the structure, which DFT may not use (8 atoms): 9 s on 4 vCPUs (AMD EPYC).", "r²SCAN+rVV10 single point, 2 runs (8 atoms): 27 s (200 k-points, light settings) and 31 s (36 k-points, spin-polarised) on 4 vCPUs (Intel Xeon).", "r²SCAN+rVV10 single point, 2 runs (16 atoms, spin-polarised, light settings): 49 s (105 k-points) and 63 s (120 k-points) on 16 vCPUs (Intel Xeon).", "r²SCAN+rVV10 relaxation, 3 runs (8 atoms, spin-polarised): from 3.6 min (168 k-points, 5 steps) to 6.4 min (384 k-points, 4 steps) on 16 vCPUs (Intel Xeon), summing to 16 min.", "r²SCAN+rVV10 relaxation (16 atoms, 216 k-points, spin-polarised, 4 steps): 15 min on 32 vCPUs (Intel Xeon).", "r²SCAN+rVV10 single point, 18 runs (spin-polarised): from 60 s (8 atoms, 240 k-points, light settings) to 16 min (16 atoms, 216 k-points) on 16 vCPUs, summing to 77 min.", "r²SCAN+rVV10 single point with band energies, 3 runs (8 atoms, 400 k-points, spin-polarised): from 8.6 min (bands at 11 k-points) to 13 min (bands at 272 k-points) on 16 vCPUs (Intel Xeon), summing to 30 min.", "r²SCAN+rVV10 single point with density of states (8 atoms, 80 k-points, 640-point k-mesh for the density of states, spin-polarised): 84 s on 16 vCPUs (AMD EPYC).", "r²SCAN+rVV10+SOC single point with density of states (8 atoms, 80 k-points, 640-point k-mesh for the density of states): 17 min on 16 vCPUs (Intel Xeon).", "Together these used 46 vCPU-hours."]}}